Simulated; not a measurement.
{"formula": "Rb3Na3CdBr8", "space_group": "R-3m", "property": "spin–orbit splittings at the band edges", "method": {"name": "r²SCAN with spin–orbit coupling", "program": "dft", "known_error": "In our tests on 11 semiconductors with no atom heavier than tellurium, r²SCAN's split-off energies were typically 5% under the measured ones (in Carrier and Wei, arXiv:cond-mat/0403409), while its gaps are usually too narrow, and its spin splittings have had only one test against measurement (Sakano et al., arXiv:1205.3005)."}, "notes": ["The bands, and so the gap, were made self-consistent with spin–orbit coupling, with no atom moved.", "The crystal has an inversion, which with time reversal keeps every level twofold, so no band's spins are split.", "The remaining notes are on the crystal's structure and ground state.", "The gap of a halide in r²SCAN+rVV10 is typically 25 to 35% too narrow, by our tests."], "values": {"r²SCAN_gap_without_the_coupling_eV": 3.95, "r²SCAN_gap_with_the_coupling_eV": 3.89, "valence_top_at": "Γ", "conduction_bottom_at": "Γ", "valence_spin_splitting_meV": 0, "valence_spin_splitting_coefficient_α_eV_Å": 0, "conduction_spin_splitting_meV": 0, "conduction_spin_splitting_coefficient_α_eV_Å": 0}, "structure": {"cell": {"a": 8.608, "c": 23.338}, "sites": [["Rb", "9d", 0.5, 0, 0.5], ["Na", "9e", 0.5, 0, 0], ["Cd", "3a", 0, 0, 0], ["Br", "6c", 0, 0, 0.2635], ["Br", "18h", 0.1577, 0.8423, 0.0664]], "relaxed_in": "r²SCAN+rVV10", "starting_structure": "a calculated one from the Alexandria database"}, "ground_state": {"method": "r²SCAN+rVV10", "program": "dft", "energy_above_hull_meV_per_atom": 42, "magnetic_order": "none"}, "notes_on_the_results": {"notes": ["Without the coupling, neither edge is a threefold level that lies clear of the other bands, so no split-off energy is given."]}, "run_times": {"this_property": ["r²SCAN single point, 2 runs (15 atoms): 14 s (25 k-points) and 28 s (108 k-points) on 4 vCPUs (Intel Xeon).", "r²SCAN single point with band energies (15 atoms, 25 k-points, bands at 35 k-points): 14 s on 16 vCPUs (Intel Xeon).", "r²SCAN single point with band energies (15 atoms, 25 k-points, bands at 19 k-points): 25 s on 4 vCPUs (Intel Xeon).", "r²SCAN+SOC single point with band energies (15 atoms, 25 k-points, with a search for the band edges over many further k-points): 18 s on 16 vCPUs (Intel Xeon).", "Together these used 13 vCPU-minutes."]}}